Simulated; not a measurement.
{"material": "amorphous SiO₂/largely crystalline HfO₂ with an oxide layer of 50% Mg and 50% Sc", "family": "dipole layers between amorphous silica and largely crystalline hafnia", "design": {"dopant": "Sc", "codopant": "Mg", "share": 50}, "added_cations_1e14_per_cm2": {"Mg": 3.63, "Sc": 3.63}, "method": "Learned potentials made this structure. NEP89 quenched the two films, and PET-MAD relaxed them, and then, with every mass set to 25 u, melted the middle of the stack at 5000 K, held it at 3200 K for 4.5 ps, cooled it to 1400 K in 9 ps and then to 100 K, and relaxed it. r²SCAN at 500 eV (PAW, Γ point, dipole correction) then relaxed it for up to 12 steps, towards 0.12 eV/Å. Atoms tagged 0 stayed where the potentials put them, and those tagged 2 moved as one body. The undoped stacks' and crystalline oxides' values were calculated beforehand in the DFT code, with the same PAW files. A threshold shift is the vacuum step of a blank, which is the same stack with a layer of HfO₂, less this stack's.", "check_against_measurements": "This method missed its check: for six elements, differences between mean shifts were 0.32 V off, where 0.25 was allowed and predicting no change gives 0.44. That supports a large change's direction, and not its size. The other quantities are unchecked. Measured with Sc alone, in other stacks: −0.05 V for a whole film of its oxide, with fixed charge taken out (Adachi et al., ECS Transactions 11(4), 157, 2007).", "limits": "There is no silicon channel, gate metal or fixed charge, and the layer was put at the interface by hand. The potentials have no explicit long-range electrostatics. PET-MAD's energies favour large dipoles more than r²SCAN's do, so it probably exaggerates differences between layers. The slab's free faces can set its gap. The melt's height is fixed by an assumed volume for each oxide, which the added thickness mostly repeats.", "note": "This is one small glass. Its step scatters from glass to glass by 0.6 to 1.2 V, depending on the layer, so only the mean of many is a prediction. A state's shares are as the DFT code divides it among the atoms, and another division would give other shares.", "zero_of_the_shifts": "The blank only adds HfO₂ to HfO₂, which should shift nothing, yet its vacuum step lies 0.26 ± 0.05 V from that of the stack with no layer, for an unknown cause. So the zero of these shifts is unsure by about that much, and those from the blank were mostly more negative than the measured ones.", "threshold_shift_of_all_cells_V": {"mean": -0.277, "standard_error": 0.072, "cells": 128, "mean_from_the_stack_with_no_layer": -0.012}, "r2SCAN": {"vacuum_step_hafnia_less_silica_eV": -0.903, "slab_gap_eV": 4.381, "highest_filled_state_shares": {"O": 0.94, "Si": 0.01, "Hf": 0.04, "Mg": 0.01, "Sc": 0.0}, "lowest_empty_state_shares": {"O": 0.39, "Si": 0.0, "Hf": 0.61, "Mg": 0.0, "Sc": 0.0}, "threshold_shift_V": -0.992, "largest_force_left_eV_per_angstrom": 0.1, "dopants": {"Mg": {"effective_coordination_number": 4.46, "oxygen_bond_angstrom": 2.041, "share_of_its_oxygens_on_Si": 0.65, "share_of_its_oxygens_on_Hf": 0.65}, "Sc": {"effective_coordination_number": 5.25, "oxygen_bond_angstrom": 2.107, "share_of_its_oxygens_on_Si": 0.42, "share_of_its_oxygens_on_Hf": 0.74}}, "Si_O_Si_bridges": 39, "oxygens_on_one_Si": 18, "O_O_bonds": 0}, "structure_from_the_learned_potentials": {"cell_angstrom": [10.5, 10.5, 28.0], "elements": "O O O O Si Si O Si Si Si Si O O Si O O O O Si O O O Si O O O Si Si O Si Si Si Si O O O O Si O O O Si O Si O O O O Si O O O O O O Si Si O Si O O O O O Si O O O O Si O O Hf O O O O O O O O O O O O O O Hf O Hf O Hf O O Hf O O O O O Hf Hf O Hf O O O O O Hf O Hf Hf Hf O Hf O Hf O Hf O O O O O O Hf Hf Hf O Hf O O O Hf Hf Hf O O O O Hf Hf O O Mg O Sc O Mg O Mg O O Sc Sc O O Mg O Sc O", "tags": "111001101011111101001001001001000101011101111011100000110100111010100101112111121122211222112212121121212222222112221212121211122212112121121112111111111111111111", "positions_angstrom": [[8.101, 1.462, 11.964], [1.542, 1.822, 15.318], [5.571, 2.498, 18.857], [1.158, 9.436, 7.092], [10.282, 9.322, 7.899], [6.282, 5.801, 12.493], [2.16, 1.227, 9.718], [3.871, 9.848, 6.407], [1.395, 5.428, 14.828], [7.702, 5.45, 6.358], [3.489, 0.389, 9.238], [3.779, 7.344, 10.39], [1.729, 3.858, 10.65], [9.422, 7.282, 15.539], [4.218, 8.745, 12.74], [0.421, 6.655, 15.325], [6.388, 6.367, 6.159], [9.7, 7.997, 11.655], [8.786, 3.986, 8.751], [4.925, 8.612, 6.237], [10.243, 4.564, 9.062], [4.45, 1.598, 8.728], [5.206, 7.167, 6.92], [6.069, 6.376, 10.97], [5.641, 7.363, 8.485], [8.546, 9.056, 5.319], [3.467, 8.658, 11.316], [4.771, 2.083, 7.215], [7.656, 3.997, 5.624], [1.142, 5.052, 9.643], [1.164, 9.407, 5.481], [3.706, 4.853, 7.815], [9.131, 0.048, 5.722], [4.681, 5.06, 9.124], [3.899, 6.18, 6.879], [8.16, 3.374, 10.088], [9.299, 10.493, 7.351], [9.015, 2.541, 11.195], [4.013, 3.308, 13.874], [5.157, 6.273, 13.566], [9.624, 7.906, 7.438], [0.503, 8.054, 10.693], [2.911, 5.894, 15.205], [8.465, 7.848, 12.728], [3.948, 10.018, 10.518], [0.422, 7.996, 5.072], [1.815, 8.675, 11.467], [6.494, 4.212, 12.352], [5.057, 6.536, 9.758], [3.931, 3.467, 6.983], [6.352, 2.299, 7.083], [4.395, 0.877, 6.172], [0.125, 0.099, 5.015], [2.744, 9.601, 5.222], [1.833, 2.096, 12.332], [1.402, 2.184, 10.786], [9.46, 7.758, 5.802], [0.918, 6.529, 10.263], [7.792, 2.586, 6.429], [8.871, 6.288, 5.582], [9.151, 2.577, 14.881], [9.419, 3.499, 12.449], [1.023, 4.157, 15.749], [8.246, 1.367, 5.439], [4.724, 1.981, 14.497], [8.867, 2.793, 7.64], [10.337, 1.921, 10.481], [2.251, 5.004, 8.514], [7.91, 5.144, 7.964], [7.136, 5.14, 16.165], [3.472, 9.816, 7.994], [0.118, 9.094, 9.478], [1.808, 2.678, 17.184], [3.12, 5.914, 19.353], [1.485, 9.483, 22.982], [6.349, 8.214, 18.014], [8.389, 6.066, 15.741], [2.74, 0.742, 17.408], [2.877, 8.858, 15.367], [6.727, 5.984, 22.985], [0.005, 1.841, 17.547], [8.051, 10.412, 14.975], [1.799, 7.732, 21.165], [9.542, 9.488, 22.933], [9.539, 5.992, 22.94], [9.038, 8.238, 16.831], [8.26, 0.701, 17.305], [5.58, 0.735, 22.554], [4.33, 4.242, 20.972], [8.172, 5.988, 21.463], [3.439, 9.408, 19.178], [4.813, 7.444, 18.897], [4.329, 0.735, 20.967], [7.055, 4.237, 21.169], [9.72, 0.798, 15.722], [7.054, 0.736, 21.169], [5.716, 5.715, 19.097], [4.285, 5.995, 22.93], [8.83, 6.111, 19.22], [1.33, 4.823, 13.338], [5.584, 4.236, 22.557], [4.24, 0.848, 18.77], [7.054, 7.736, 21.172], [4.528, 4.164, 18.936], [1.803, 0.735, 21.165], [9.582, 0.736, 20.979], [9.541, 2.486, 22.934], [6.728, 9.486, 22.985], [1.8, 4.239, 21.16], [2.917, 9.484, 21.449], [4.286, 9.487, 22.922], [9.529, 0.682, 18.916], [2.09, 9.188, 17.39], [0.337, 0.734, 22.56], [9.581, 4.239, 20.98], [5.579, 7.736, 22.558], [7.451, 9.101, 12.53], [0.338, 4.235, 22.561], [5.673, 5.887, 16.271], [0.335, 7.733, 22.564], [0.011, 0.555, 13.74], [1.484, 5.981, 22.983], [8.422, 9.478, 19.342], [1.484, 2.488, 22.976], [0.692, 9.911, 16.064], [8.559, 2.486, 19.397], [7.582, 3.012, 13.517], [2.92, 5.986, 21.452], [8.17, 9.486, 21.461], [4.287, 2.487, 22.921], [9.303, 4.242, 18.742], [6.728, 2.486, 22.981], [3.608, 7.474, 17.256], [2.988, 2.52, 19.277], [8.172, 2.486, 21.46], [9.722, 7.969, 18.822], [2.919, 2.488, 21.447], [5.684, 0.282, 17.484], [0.717, 4.342, 18.27], [9.582, 7.733, 20.979], [3.359, 4.178, 17.234], [4.331, 7.443, 15.2], [7.04, 9.547, 16.75], [4.329, 7.735, 20.969], [7.772, 6.417, 12.81], [8.765, 10.492, 13.084], [0.979, 7.449, 17.967], [2.097, 5.823, 17.674], [5.084, 2.464, 15.995], [2.811, 3.86, 12.507], [6.138, 1.555, 13.713], [6.682, 2.162, 17.286], [9.197, 8.098, 14.164], [6.831, 4.126, 14.954], [5.709, 9.919, 13.514], [0.424, 2.869, 13.911], [7.679, 4.151, 17.377], [5.834, 8.833, 15.191], [4.497, 4.412, 15.472], [0.452, 9.736, 18.769], [1.94, 0.012, 14.482], [3.959, 0.581, 14.215]]}, "structure_after_r2SCAN": {"cell_angstrom": [10.5, 10.5, 28.0], "elements": "O O O O Si Si O Si Si Si Si O O Si O O O O Si O O O Si O O O Si Si O Si Si Si Si O O O O Si O O O Si O Si O O O O Si O O O O O O Si Si O Si O O O O O Si O O O O Si O O Hf O O O O O O O O O O O O O O Hf O Hf O Hf O O Hf O O O O O Hf Hf O Hf O O O O O Hf O Hf Hf Hf O Hf O Hf O Hf O O O O O O Hf Hf Hf O Hf O O O Hf Hf Hf O O O O Hf Hf O O Mg O Sc O Mg O Mg O O Sc Sc O O Mg O Sc O", "tags": "111001101011111101001001001001000101011101111011100000110100111010100101112111121122211222112212121121212222222112221212121211122212112121121112111111111111111111", "positions_angstrom": [[8.102, 1.358, 11.889], [1.54, 1.629, 15.271], [5.602, 2.312, 18.801], [1.158, 9.436, 7.092], [10.282, 9.322, 7.899], [6.282, 5.681, 12.478], [2.13, 1.21, 9.648], [3.871, 9.848, 6.407], [1.407, 5.26, 14.803], [7.702, 5.45, 6.358], [3.478, 0.391, 9.224], [3.751, 7.333, 10.31], [1.709, 3.817, 10.616], [9.421, 7.086, 15.5], [4.24, 8.637, 12.659], [0.422, 6.468, 15.308], [6.388, 6.367, 6.159], [9.696, 7.95, 11.633], [8.786, 3.986, 8.751], [4.925, 8.612, 6.237], [10.244, 4.561, 9.033], [4.45, 1.598, 8.728], [5.206, 7.167, 6.92], [6.009, 6.292, 10.98], [5.641, 7.363, 8.485], [8.546, 9.056, 5.319], [3.455, 8.628, 11.265], [4.771, 2.083, 7.215], [7.656, 3.997, 5.624], [1.136, 5.034, 9.634], [1.164, 9.407, 5.481], [3.706, 4.853, 7.815], [9.131, 0.048, 5.722], [4.694, 5.041, 9.102], [3.899, 6.18, 6.879], [8.154, 3.37, 10.082], [9.299, 10.493, 7.351], [8.996, 2.479, 11.154], [4.01, 3.145, 13.822], [5.177, 6.128, 13.579], [9.624, 7.906, 7.438], [0.5, 8.027, 10.68], [2.919, 5.711, 15.202], [8.464, 7.726, 12.7], [3.918, 10.019, 10.508], [0.422, 7.996, 5.072], [1.811, 8.642, 11.454], [6.502, 4.091, 12.354], [5.047, 6.516, 9.742], [3.931, 3.467, 6.983], [6.352, 2.299, 7.083], [4.395, 0.877, 6.172], [0.125, 0.099, 5.015], [2.744, 9.601, 5.222], [1.798, 2.018, 12.266], [1.369, 2.147, 10.727], [9.46, 7.758, 5.802], [0.918, 6.506, 10.252], [7.792, 2.586, 6.429], [8.871, 6.288, 5.582], [9.156, 2.398, 14.834], [9.405, 3.388, 12.438], [1.041, 3.968, 15.7], [8.246, 1.367, 5.439], [4.698, 1.802, 14.437], [8.867, 2.793, 7.64], [10.311, 1.897, 10.401], [2.251, 5.004, 8.514], [7.91, 5.144, 7.964], [7.153, 4.946, 16.155], [3.472, 9.816, 7.994], [0.121, 9.079, 9.474], [1.837, 2.476, 17.128], [3.154, 5.71, 19.323], [1.549, 9.282, 22.955], [6.378, 8.017, 17.968], [8.386, 5.864, 15.657], [2.76, 0.544, 17.376], [2.901, 8.665, 15.352], [6.792, 5.784, 22.958], [0.039, 1.646, 17.512], [8.065, 10.254, 14.928], [1.864, 7.532, 21.138], [9.607, 9.287, 22.905], [9.603, 5.791, 22.912], [9.049, 8.028, 16.798], [8.295, 0.493, 17.275], [5.644, 0.534, 22.526], [4.394, 4.041, 20.945], [8.236, 5.787, 21.436], [3.482, 9.214, 19.149], [4.855, 7.249, 18.872], [4.394, 0.534, 20.94], [7.12, 4.036, 21.142], [9.734, 0.622, 15.685], [7.118, 0.535, 21.142], [5.746, 5.522, 19.075], [4.35, 5.794, 22.903], [8.88, 5.905, 19.198], [1.334, 4.686, 13.305], [5.648, 4.036, 22.529], [4.271, 0.655, 18.726], [7.118, 7.536, 21.144], [4.558, 3.975, 18.908], [1.867, 0.534, 21.138], [9.646, 0.536, 20.952], [9.606, 2.285, 22.906], [6.793, 9.286, 22.958], [1.864, 4.038, 21.132], [2.982, 9.283, 21.422], [4.351, 9.287, 22.895], [9.567, 0.484, 18.884], [2.098, 8.996, 17.373], [0.401, 0.534, 22.533], [9.645, 4.038, 20.953], [5.644, 7.535, 22.53], [7.444, 8.971, 12.513], [0.402, 4.035, 22.533], [5.693, 5.697, 16.271], [0.399, 7.533, 22.536], [0.025, 0.383, 13.693], [1.548, 5.78, 22.956], [8.467, 9.284, 19.313], [1.549, 2.288, 22.949], [0.703, 9.72, 16.031], [8.61, 2.282, 19.371], [7.571, 2.857, 13.497], [2.984, 5.785, 21.424], [8.234, 9.286, 21.434], [4.351, 2.286, 22.894], [9.348, 4.04, 18.723], [6.792, 2.285, 22.953], [3.628, 7.278, 17.249], [3.033, 2.32, 19.255], [8.236, 2.285, 21.432], [9.747, 7.765, 18.791], [2.983, 2.287, 21.42], [5.711, 0.086, 17.439], [0.749, 4.147, 18.231], [9.646, 7.532, 20.952], [3.381, 3.983, 17.198], [4.362, 7.254, 15.24], [7.056, 9.354, 16.703], [4.393, 7.534, 20.942], [7.786, 6.288, 12.737], [8.762, 10.385, 13.019], [0.996, 7.244, 17.926], [2.127, 5.625, 17.637], [5.044, 2.24, 15.951], [2.82, 3.747, 12.468], [6.124, 1.391, 13.659], [6.69, 1.964, 17.218], [9.196, 7.919, 14.14], [6.802, 3.895, 14.98], [5.7, 9.762, 13.484], [0.436, 2.708, 13.878], [7.724, 3.966, 17.355], [5.836, 8.666, 15.157], [4.512, 4.215, 15.446], [0.49, 9.531, 18.74], [1.937, -0.205, 14.46], [3.929, 0.41, 14.143]]}, "run_times": ["melt and quench of 2 cells with the learned potential PET-MAD, 64 runs (162 atoms): 2,001 to 4,975 s each on 4 vCPUs (AMD EPYC, Intel Xeon).", "r²SCAN relaxation, 128 runs (162 atoms): 108 to 693 s each on 16 vCPUs (AMD EPYC, Intel Xeon).", "HSE06 single point, 4 runs (162 atoms): 415 to 692 s each on 16 vCPUs (AMD EPYC)."]}